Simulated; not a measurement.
{"material": "ZnSe/GaAs on ZnSe₀.₉₃₇₅Te₀.₀₆₂₅(110)", "family": "junctions between semiconductors of different families", "design": {"substrate": "ZnSe0.9375Te0.0625", "face": "110", "first": "ZnSe", "second": "GaAs"}, "junction": "ZnSe/GaAs on ZnSe₀.₉₃₇₅Te₀.₀₆₂₅(110)", "substrate": "ZnSe0.9375Te0.0625", "face": "110", "method": "VASP. Each layer is strained to the substrate's lattice and relaxed in r²SCAN+rVV10. Its band edges are HSE06's, plus the shift that spin–orbit coupling gives the valence edge in r²SCAN. A superlattice of the two, relaxed in r²SCAN, lines them up. An alloy's conduction edge is the centre of its lowest unfolded valley.", "check_against_measurements": {"summary": "Against 14 measured junctions between families, the barrier for holes missed by 0.38 eV on average and by up to 0.75. Ten have germanium or its tin alloy as one side, six of them from one laboratory, and all ten steps came out too large in size. Only two join a III–V to a II–VI, and both came out about 0.2 eV too small. The other two, with silicon and copper chloride, came out 0.6 eV too small, and silicon-rich layers were left out of these rules after that was seen. Ten were measured on (001), where the offset depends on the interface's make-up, and all were calculated on (110). Barriers for electrons missed by 0.34 on average, their changes were no better than predicting none, and the gaps weren't scored.", "properties": {"barrier for holes": {"bar": "missed, with values 0.38 eV off on average against a bar of 0.34, though its error in a change is 0.17 where predicting no change has 0.49", "least_change_taken_as_resolved": "0.65 eV"}}, "failed": {"barrier for electrons": "an error in a change of 0.34 eV, against a bar of 0.17 and 0.33 for predicting no change"}}, "limits": "The atoms are at rest and the interfaces abrupt. Each layer is taken as coherent and uniform, whether or not it could be grown so. This method's gaps are mostly too small, by up to about 0.3 eV in cubic III–V compounds, 0.5 in cubic II–VI ones and 0.9 in ZnO, so it can close a narrow gap that is really open. Real interfaces between families mix and dope each other, which is left out.", "definition": "A barrier is the step in energy that a carrier meets in passing from the first layer into the second, as the mean of the superlattice's two interfaces. For electrons it is the second layer's conduction edge less the first's, and for holes the first layer's valence edge less the second's.", "barriers_eV": {"HSE06": {"electrons": -0.087, "holes": -0.967}, "HSE06 with spin–orbit coupling": {"electrons": -0.087, "holes": -0.952}}, "alignment_as_calculated": "of type I, with both carriers in the second layer, though its smaller barrier is near enough to zero for the method's error to change the type", "first_layer": {"material": "ZnSe", "cell": "four atoms", "unstrained_a_by_Vegards_law_A": 5.647, "mean_strain_in_plane_percent": 0.5, "strain_along_growth_axis_percent": -0.34, "mean_tensile_stress_in_plane_GPa": 0.7, "mean_bond_lengths_A": {"Zn–Se": 2.451}, "band_gap_eV": {"HSE06": 2.385, "HSE06 with spin–orbit coupling": 2.275}, "HSE06_valleys_above_conduction_edge_eV": {"Γ": [0.0], "L": [1.2, 1.2, 1.27, 1.27], "X": [1.42, 1.42, 1.43], "Δ": [1.54, 1.54, 1.56]}, "r2SCAN_splitting_of_top_two_valence_bands_eV": 0.033, "structure_before_relaxing": {"cell_A": [[4.013, 0.0, 0.0], [0.0, 5.675, 0.0], [0.0, 0.0, 3.981]], "symbols": ["Zn", "Se", "Zn", "Se"], "positions_A": [[0.0, 0.0, 0.995], [0.0, 1.419, 2.986], [2.006, 2.838, 2.986], [2.006, 4.256, 0.995]]}, "structure_after_relaxing": {"cell_A": [[4.013, 0.0, 0.0], [0.0, 5.675, 0.0], [0.0, 0.0, 3.979]], "symbols": ["Zn", "Se", "Zn", "Se"], "positions_A": [[-0.0, -0.004, 0.995], [0.0, 1.423, 2.985], [2.006, 2.833, 2.985], [2.006, 4.26, 0.995]]}}, "second_layer": {"material": "GaAs", "cell": "four atoms", "unstrained_a_by_Vegards_law_A": 5.651, "mean_strain_in_plane_percent": 0.42, "strain_along_growth_axis_percent": -0.26, "mean_tensile_stress_in_plane_GPa": 0.7, "mean_bond_lengths_A": {"Ga–As": 2.452}, "band_gap_eV": {"HSE06": 1.331, "HSE06 with spin–orbit coupling": 1.237}, "HSE06_valleys_above_conduction_edge_eV": {"Γ": [-0.0], "L": [0.35, 0.35, 0.41, 0.41], "Δ": [0.67, 0.67, 0.69], "X": [0.71, 0.71, 0.72]}, "r2SCAN_splitting_of_top_two_valence_bands_eV": 0.032, "structure_before_relaxing": {"cell_A": [[4.013, 0.0, 0.0], [0.0, 5.675, 0.0], [0.0, 0.0, 3.986]], "symbols": ["Ga", "As", "Ga", "As"], "positions_A": [[0.0, 0.0, 0.996], [0.0, 1.419, 2.989], [2.006, 2.838, 2.989], [2.006, 4.256, 0.996]]}, "structure_after_relaxing": {"cell_A": [[4.013, 0.0, 0.0], [0.0, 5.675, 0.0], [0.0, 0.0, 3.986]], "symbols": ["Ga", "As", "Ga", "As"], "positions_A": [[-0.0, -0.002, 0.996], [0.0, 1.421, 2.989], [2.006, 2.836, 2.989], [2.006, 4.258, 0.996]]}}, "superlattice_before_relaxing": {"cell_A": [[4.013, 0.0, 0.0], [0.0, 5.675, 0.0], [0.0, 0.0, 31.86]], "symbols": ["Zn", "Se", "Zn", "Se", "Zn", "Se", "Zn", "Se", "Zn", "Se", "Zn", "Se", "Zn", "Se", "Zn", "Se", "Ga", "As", "Ga", "As", "Ga", "As", "Ga", "As", "Ga", "As", "Ga", "As", "Ga", "As", "Ga", "As"], "positions_A": [[4.013, 5.671, 0.995], [4.013, 1.423, 2.985], [2.006, 2.833, 2.985], [2.006, 4.26, 0.995], [4.013, 5.671, 4.974], [4.013, 1.423, 6.964], [2.006, 2.833, 6.964], [2.006, 4.26, 4.974], [4.013, 5.671, 8.954], [4.013, 1.423, 10.944], [2.006, 2.833, 10.944], [2.006, 4.26, 8.954], [4.013, 5.671, 12.933], [4.013, 1.423, 14.923], [2.006, 2.833, 14.923], [2.006, 4.26, 12.933], [4.013, 5.673, 16.914], [4.013, 1.421, 18.907], [2.006, 2.836, 18.907], [2.006, 4.258, 16.914], [4.013, 5.673, 20.9], [4.013, 1.421, 22.893], [2.006, 2.836, 22.893], [2.006, 4.258, 20.9], [4.013, 5.673, 24.885], [4.013, 1.421, 26.878], [2.006, 2.836, 26.878], [2.006, 4.258, 24.885], [4.013, 5.673, 28.871], [4.013, 1.421, 30.864], [2.006, 2.836, 30.864], [2.006, 4.258, 28.871]]}, "superlattice_after_relaxing": {"cell_A": [[4.013, 0.0, 0.0], [0.0, 5.675, 0.0], [0.0, 0.0, 31.86]], "symbols": ["Zn", "Se", "Zn", "Se", "Zn", "Se", "Zn", "Se", "Zn", "Se", "Zn", "Se", "Zn", "Se", "Zn", "Se", "Ga", "As", "Ga", "As", "Ga", "As", "Ga", "As", "Ga", "As", "Ga", "As", "Ga", "As", "Ga", "As"], "positions_A": [[4.013, 5.668, 0.946], [4.013, 1.354, 2.993], [2.006, 2.762, 2.985], [2.006, 4.213, 0.997], [4.013, 5.614, 4.982], [4.013, 1.37, 6.97], [2.006, 2.782, 6.962], [2.006, 4.202, 4.967], [4.013, 5.62, 8.961], [4.013, 1.367, 10.955], [2.006, 2.778, 10.941], [2.006, 4.208, 8.952], [4.013, 5.602, 12.937], [4.013, 1.378, 14.922], [2.007, 2.833, 14.972], [2.007, 4.195, 12.927], [4.013, 5.663, 16.983], [4.013, 1.495, 18.905], [2.006, 2.908, 18.908], [2.006, 4.286, 16.897], [4.013, 5.733, 20.894], [4.013, 1.482, 22.886], [2.006, 2.894, 22.895], [2.006, 4.32, 20.906], [4.013, 5.731, 24.877], [4.013, 1.482, 26.868], [2.006, 2.895, 26.879], [2.006, 4.319, 24.887], [4.013, 5.745, 28.866], [4.013, 1.446, 30.88], [2.006, 2.824, 30.795], [2.006, 4.331, 28.871]]}, "run_times": ["r²SCAN+rVV10 relaxation of a strained layer in VASP, 2 runs (4 atoms): 104 to 117 s each on 16 vCPUs (AMD EPYC, Intel Xeon).", "r²SCAN and HSE06 levels of a strained layer in VASP, 2 runs (4 atoms): 165 to 196 s each on 16 vCPUs (AMD EPYC).", "r²SCAN levels of a strained layer, without and with spin–orbit coupling, in VASP, 2 runs (4 atoms): 45 to 55 s each on 16 vCPUs (AMD EPYC, Intel Xeon).", "r²SCAN relaxation of the superlattice in VASP (32 atoms): 591 s on 16 vCPUs (Intel Xeon)."]}